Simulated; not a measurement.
{"formula": "Rb2Mg(SeO4)2·6H2O", "space_group": "P2_1/c", "property": "effective masses", "method": {"name": "r²SCAN without spin–orbit coupling or phonons, as the bare bands' conductivity masses, averaged over each edge's carriers at 300 K", "program": "The DFT code and BoltzTraP2 26.3.1", "known_error": "We have no test on bands as narrow as its holes', whose masses depend strongly on the functional, and whose real carriers often hop as small polarons, while in our tests the electrons' masses of 12 semiconductors were 8% off HSE06's."}, "notes": ["A carrier's mass is the harmonic mean over directions.", "The distance to the next band is the least at one k-point, among the states within 0.1 eV of the edge.", "A density-of-states mass gives the effective density of states at 300 K, and can lie under the conductivity mass where a band isn't parabolic.", "Values are capped at 50 mₑ. A heavier mass is only rough, and the interpolation's noise can make it far too light.", "Coordinates of k are in the reciprocal axes of the conventional cell.", "The remaining notes are on the crystal's structure and ground state.", "The gap in r²SCAN is typically 20 to 30% too narrow, by our tests."], "caution": "Some of these results are doubtful; see the notes after them.", "structure": {"cell": {"a": 6.348, "b": 12.575, "c": 9.351, "beta": 104.97}, "sites": [["Rb", "4e", 0.3382, 0.1559, 0.6322], ["Mg", "2a", 0, 0, 0], ["H", "4e", -0.0057, 0.1841, 0.8534], ["H", "4e", 0.0737, 0.5949, 0.7664], ["H", "4e", 0.0927, 0.1255, 0.2401], ["H", "4e", 0.3153, 0.0884, 0.2091], ["H", "4e", 0.3294, 0.6385, 0.5258], ["H", "4e", 0.3374, 0.5575, 0.401], ["Se", "4e", 0.2721, 0.6373, 0.0956], ["O", "4e", 0.0195, 0.109, 0.8336], ["O", "4e", 0.0406, 0.68, 0.1258], ["O", "4e", 0.1632, 0.1078, 0.1616], ["O", "4e", 0.2256, 0.5675, 0.9423], ["O", "4e", 0.2889, 0.5656, 0.4918], ["O", "4e", 0.403, 0.5606, 0.2335], ["O", "4e", 0.431, 0.7395, 0.0867]], "relaxed_in": "r²SCAN", "starting_structure": "a measured one from the Crystallography Open Database"}, "values": {"electron_mass_mₑ": 0.63, "electron_masses_by_direction_mₑ": {"along a": 0.61, "normal to the ab plane": 0.64, "along b": 0.66}, "electron_density_of_states_mass_mₑ": 0.62, "effective_density_of_conduction_states_at_300_K_per_cm3": 1.2e+19, "conduction_bottom_at": "Γ", "distance_to_the_next_conduction_band_eV": 0.54, "hole_mass_mₑ": "over 50", "hole_masses_by_direction_mₑ": {"at 9° from the normal to the bc plane": "over 50", "at 9° from c": "over 50", "along b": "over 50"}, "hole_density_of_states_mass_mₑ": 32, "effective_density_of_valence_states_at_300_K_per_cm3": 4.6e+21, "valence_top_at": "zone-boundary point k = (0.5, 0, −0.5)", "distance_to_the_next_valence_band_eV": 0.0}, "ground_state": {"method": "r²SCAN", "program": "dft", "energy_above_hull_meV_per_atom": 0, "magnetic_order": "none"}, "notes_on_the_results": {"notes": ["The valence band comes within 0.02 eV of its top at Γ too.", "Holes, whose edge lies at the zone-boundary point k = (0.5, 0, −0.5): 100 mₑ at 9° from the normal to the bc plane, 180 at 9° from c and 210 along b, with a harmonic mean of 150. Their band comes within 0.02 eV of that edge at Γ, where the gap counts as direct. Their density-of-states mass, with all bands and valleys, is 32.4 mₑ. Two bands meet at the edge, to within 5 meV.", "A check of the slopes at some points suggests that the interpolation makes the holes about 8% too heavy."]}, "run_times": {"this_property": ["r²SCAN single point with band energies, 7 runs (62 atoms, 12 k-points): from 9 s (bands at 1 k-point) to 99 s (bands at 320 k-points) on 16 vCPUs (AMD EPYC), summing to 5.4 min.", "BoltzTraP2, band interpolation and Boltzmann transport (62 atoms, 16 bands, 354 irreducible k-points): 18 s on 4 vCPUs (AMD EPYC).", "Together these used 88 vCPU-minutes."]}}